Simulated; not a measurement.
{"material": "amorphous Al₂O₃ on InAlAs₂", "family": "amorphous insulators on silicon, germanium and other cubic channels", "design": {"channel": "InAlAs2", "host": "Al", "guest": null, "share": 0.1, "nitrogen": 0}, "what": "one periodic stack of amorphous Al₂O₃ and InAlAs₂(001), with two interfaces", "formula": "Al92In24As40O114", "method": "A stack is periodic, with two abrupt interfaces on InAlAs₂(001), and has no native oxide, interlayer, hydrogen or fixed charge. Both of the channel's faces end in Al and In. The insulator has just enough extra anions to take the electrons of the faces' cut bonds. The channel is an unstrained, ordered cell of eight atoms, and not a random alloy. The insulator was melted and quenched between the faces by the learned potential PET-MAD, with every mass set to 25 u, under restraints that keep the channel whole, its back bonds free of anions, the anions apart and the film unpolarised. Then r²SCAN relaxed it for up to about eight steps at one k-point, with the channel's inner planes held, and lined up the two sides by the potentials at their atoms. The insulator's edges are medians over 6 cells of the glass alone, which PET-MAD quenched and r²SCAN relaxed. They are from PBE0 with 1/ε∞ of exact exchange, in one snapshot of PET-MAD's zero-point and 300 K vibrations. The channel's edges are HSE06's at r²SCAN's lattice, with the valence edge raised as spin–orbit coupling raises r²SCAN's. The code is our DFT code, but for the channel's lattice and spin–orbit shift and the glass's ε∞, which are VASP's.", "check_against_measurements": {"summary": "This method failed its check, against internal photoemission from one group on 12 channels and photoemission from seven groups on silicon. Between channels, a change in the insulator's conduction edge over the channel's valence edge was 0.68 eV off (root mean square), where 0.5 was allowed and predicting no change gives 0.70. A change of insulator was 0.69 eV off for electrons, against 0.64, and 0.87 for holes, against 0.92. Without silica, both were about twice as far off as predicting no change. Against internal photoemission, the conduction edges of insulators other than silica lay 0.5 eV too low on silicon, on average, and 0.5 eV too high on germanium. Barriers for holes were 0.7 eV too high on average, and Al₂O₃'s and HfO₂'s on silicon 0.9 to 2.3 eV too high. Nine of the alloy channels weren't compared, SiGe among them. The channel's gap, which the barrier for electrons subtracts, is unchecked, as are the density, the permittivity and the bonds.", "properties": {}}, "caveats": ["The potential feels no long-range field, and it sets where the ions near the interface end up, and so the interface's dipole. Melting eight pairs again in r²SCAN moved their mean barriers by up to 0.7 eV, and the standard errors leave that out.", "A stack has a gap if r²SCAN gives it over 0.3 eV at its one k-point. The others are averaged in, and the mean is unsound if they are the majority.", "By our own rule, a cell is partly crystallised if its cations' strongest Bragg peak is over half a perfect crystal's. Glassy ones have 0.15 to 0.4 of it, and some lie between.", "The hybrid's gaps of these glasses can miss those of real films by about 2 eV either way. Silica's is 9.9 eV against a measured 8.9 (Afanas'ev and Stesmans, 2000)."], "against_photoemission": "In this design's mean, the insulator's conduction edge over the channel's valence edge is 0.31 eV below one group's measured value, and the barrier for holes is 1.51 eV above what follows from that group's gap of the insulator.", "this_stack": {"electron_barrier_ev": 2.13, "hole_barrier_ev": 3.759, "r2scan_gap_at_one_k_point_ev": 1.712}, "mean_of_all_stacks": {"electron_barrier_ev": 1.977, "hole_barrier_ev": 3.912, "percent_with_a_gap": 100.0}, "partly_crystallised": false, "strongest_bragg_peak_of_the_cations": 0.171, "mean_atom_of_the_channel_faces": {"bonds_to_insulator_anions": 2.125, "bonds_to_insulator_cations": 0.438, "bonds_along_the_face": 0.0, "share_with_under_four_bonds": 0.125}, "largest_force_left_ev_angstrom": 0.073, "quench_ps": 13.8, "structure_from_learned_potential": {"lattice_angstrom": [[11.771, 0.0, 0.0], [0.0, 11.771, 0.0], [0.0, 0.0, 33.363]], "sites_fractional": [["Al", 0.023, 0.0083, 0.4443], ["In", 0.2222, 0.2394, 0.4266], ["Al", 0.0117, 0.5257, 0.4355], ["In", 0.2441, 0.7486, 0.4296], ["Al", 0.4747, 0.0407, 0.4677], ["In", 0.7213, 0.2198, 0.4369], ["Al", 0.5145, 0.5173, 0.4517], ["In", 0.7103, 0.7347, 0.4416], ["As", 0.1045, 0.3857, 0.3899], ["As", 0.3936, 0.1232, 0.4008], ["As", 0.1156, 0.8876, 0.3924], ["As", 0.3989, 0.6239, 0.3982], ["As", 0.6053, 0.3768, 0.4006], ["As", 0.888, 0.1188, 0.3987], ["As", 0.5988, 0.888, 0.4015], ["As", 0.8758, 0.6392, 0.3974], ["Al", 0.9927, 0.2471, 0.3516], ["In", 0.2598, 0.0058, 0.352], ["Al", 0.9976, 0.7526, 0.3527], ["In", 0.2579, 0.5062, 0.3522], ["Al", 0.5004, 0.2503, 0.3539], ["In", 0.7459, 0.991, 0.3548], ["Al", 0.5065, 0.7568, 0.3541], ["In", 0.7491, 0.4991, 0.3551], ["As", 0.1142, 0.125, 0.3087], ["As", 0.3858, 0.375, 0.3087], ["As", 0.1142, 0.625, 0.3087], ["As", 0.3858, 0.875, 0.3087], ["As", 0.6142, 0.125, 0.3087], ["As", 0.8858, 0.375, 0.3087], ["As", 0.6142, 0.625, 0.3087], ["As", 0.8858, 0.875, 0.3087], ["Al", 0.0, 0.0, 0.2646], ["In", 0.25, 0.25, 0.2646], ["Al", 0.0, 0.5, 0.2646], ["In", 0.25, 0.75, 0.2646], ["Al", 0.5, 0.0, 0.2646], ["In", 0.75, 0.25, 0.2646], ["Al", 0.5, 0.5, 0.2646], ["In", 0.75, 0.75, 0.2646], ["As", 0.1142, 0.375, 0.2205], ["As", 0.3858, 0.125, 0.2205], ["As", 0.1142, 0.875, 0.2205], ["As", 0.3858, 0.625, 0.2205], ["As", 0.6142, 0.375, 0.2205], ["As", 0.8858, 0.125, 0.2205], ["As", 0.6142, 0.875, 0.2205], ["As", 0.8858, 0.625, 0.2205], ["Al", 0.0, 0.25, 0.1764], ["In", 0.25, 0.0, 0.1764], ["Al", 0.0, 0.75, 0.1764], ["In", 0.25, 0.5, 0.1764], ["Al", 0.5, 0.25, 0.1764], ["In", 0.75, 0.0, 0.1764], ["Al", 0.5, 0.75, 0.1764], ["In", 0.75, 0.5, 0.1764], ["As", 0.1142, 0.125, 0.1323], ["As", 0.3858, 0.375, 0.1323], ["As", 0.1142, 0.625, 0.1323], ["As", 0.3858, 0.875, 0.1323], ["As", 0.6142, 0.125, 0.1323], ["As", 0.8858, 0.375, 0.1323], ["As", 0.6142, 0.625, 0.1323], ["As", 0.8858, 0.875, 0.1323], ["Al", 0.0094, 0.994, 0.0903], ["In", 0.2514, 0.2494, 0.0879], ["Al", 0.9968, 0.5062, 0.0884], ["In", 0.2529, 0.7466, 0.0869], ["Al", 0.5034, 0.9985, 0.0884], ["In", 0.7424, 0.2566, 0.0872], ["Al", 0.4986, 0.4983, 0.0874], ["In", 0.7503, 0.751, 0.0894], ["As", 0.1183, 0.3864, 0.0468], ["As", 0.3943, 0.1273, 0.0453], ["As", 0.1272, 0.8799, 0.043], ["As", 0.3879, 0.621, 0.0414], ["As", 0.5969, 0.3689, 0.0377], ["As", 0.8931, 0.1242, 0.0533], ["As", 0.6117, 0.8693, 0.0444], ["As", 0.8925, 0.6382, 0.0418], ["Al", 0.022, 0.2333, 0.0112], ["In", 0.2679, 0.0032, 0.9985], ["Al", 0.007, 0.7766, 0.9949], ["In", 0.271, 0.4725, 0.9985], ["Al", 0.4655, 0.2346, 0.9867], ["In", 0.7774, 0.9805, 0.0135], ["Al", 0.4896, 0.755, 0.9956], ["In", 0.7121, 0.5431, 0.0146], ["O", 0.2824, 0.088, 0.9375], ["Al", 0.7518, 0.8371, 0.647], ["O", 0.3939, 0.1415, 0.8618], ["O", 0.3518, 0.7723, 0.6162], ["O", 0.212, 0.8626, 0.6685], ["O", 0.0219, 0.2996, 0.5314], ["Al", 0.9475, 0.9584, 0.5931], ["O", 0.1768, 0.1327, 0.5539], ["O", 0.0344, 0.9149, 0.9107], ["O", 0.5793, 0.0299, 0.7417], ["Al", 0.3708, 0.5533, 0.7294], ["O", 0.3249, 0.6478, 0.6904], ["O", 0.0116, 0.9123, 0.7064], ["Al", 0.054, 0.2002, 0.5708], ["Al", 0.6662, 0.0064, 0.6006], ["Al", 0.9559, 0.4331, 0.61], ["O", 0.1217, 0.2696, 0.9139], ["Al", 0.3237, 0.3482, 0.6073], ["Al", 0.2226, 0.2195, 0.9513], ["Al", 0.6213, 0.1745, 0.7527], ["O", 0.6692, 0.7053, 0.8931], ["O", 0.6476, 0.4946, 0.6862], ["Al", 0.6446, 0.0758, 0.9286], ["Al", 0.1295, 0.629, 0.919], ["O", 0.9554, 0.4351, 0.4701], ["Al", 0.6283, 0.8765, 0.524], ["Al", 0.7248, 0.3929, 0.5715], ["O", 0.5723, 0.3374, 0.8681], ["Al", 0.9129, 0.5715, 0.5472], ["Al", 0.9115, 0.635, 0.7687], ["O", 0.4277, 0.4571, 0.4865], ["Al", 0.994, 0.4508, 0.7029], ["O", 0.4365, 0.7253, 0.8452], ["Al", 0.747, 0.5899, 0.8212], ["Al", 0.8277, 0.8651, 0.8117], ["Al", 0.8437, 0.1614, 0.8669], ["O", 0.0927, 0.9873, 0.7779], ["Al", 0.2178, 0.1371, 0.5039], ["O", 0.8541, 0.3885, 0.7147], ["O", 0.7696, 0.0393, 0.9548], ["Al", 0.1207, 0.4151, 0.5423], ["O", 0.9499, 0.7775, 0.7557], ["Al", 0.256, 0.8963, 0.6157], ["Al", 0.3094, 0.4083, 0.5087], ["O", 0.2489, 0.6961, 0.8906], ["O", 0.0145, 0.3955, 0.8354], ["O", 0.949, 0.1028, 0.8342], ["O", 0.7514, 0.1498, 0.728], ["Al", 0.0973, 0.961, 0.6678], ["Al", 0.8969, 0.7989, 0.7055], ["O", 0.7504, 0.8098, 0.5002], ["O", 0.2557, 0.3738, 0.5589], ["O", 0.8086, 0.9476, 0.6162], ["Al", 0.8447, 0.1937, 0.6216], ["Al", 0.5825, 0.646, 0.9267], ["Al", 0.6352, 0.5743, 0.6364], ["O", 0.5872, 0.9341, 0.9161], ["O", 0.337, 0.306, 0.9712], ["O", 0.7955, 0.2324, 0.4972], ["Al", 0.4498, 0.8831, 0.9287], ["O", 0.2605, 0.2769, 0.4879], ["O", 0.3667, 0.2922, 0.7802], ["O", 0.8859, 0.2948, 0.8899], ["O", 0.8274, 0.8605, 0.9072], ["Al", 0.4102, 0.1738, 0.8126], ["O", 0.7291, 0.6861, 0.6434], ["O", 0.5571, 0.2847, 0.7274], ["O", 0.6055, 0.5631, 0.8301], ["O", 0.7883, 0.5306, 0.7733], ["Al", 0.6897, 0.8493, 0.8854], ["Al", 0.7341, 0.9956, 0.7327], ["O", 0.8355, 0.9752, 0.7729], ["O", 0.3499, 0.0541, 0.786], ["Al", 0.6807, 0.1548, 0.5224], ["O", 0.113, 0.6317, 0.4485], ["O", 0.4899, 0.5385, 0.907], ["O", 0.9621, 0.5117, 0.6558], ["Al", 0.3126, 0.7951, 0.8568], ["O", 0.3218, 0.0312, 0.6315], ["Al", 0.8752, 0.6376, 0.6443], ["O", 0.7781, 0.2621, 0.8272], ["O", 0.4944, 0.9083, 0.4954], ["Al", 0.8713, 0.3706, 0.8444], ["O", 0.3765, 0.8864, 0.7251], ["Al", 0.3762, 0.0789, 0.5844], ["O", 0.3391, 0.4902, 0.6228], ["Al", 0.0909, 0.2473, 0.6612], ["O", 0.9423, 0.8695, 0.5544], ["O", 0.5584, 0.802, 0.5608], ["Al", 0.4763, 0.6265, 0.81], ["Al", 0.1343, 0.6569, 0.4999], ["O", 0.6879, 0.0125, 0.5439], ["Al", 0.3608, 0.6202, 0.9138], ["O", 0.4541, 0.7297, 0.9365], ["O", 0.2617, 0.5535, 0.9447], ["O", 0.9395, 0.1147, 0.5879], ["O", 0.6105, 0.8868, 0.6323], ["Al", 0.511, 0.7907, 0.609], ["Al", 0.5233, 0.4685, 0.8611], ["O", 0.2391, 0.8475, 0.8172], ["O", 0.0889, 0.344, 0.6994], ["O", 0.0232, 0.5566, 0.7375], ["O", 0.8625, 0.5802, 0.5957], ["Al", 0.3007, 0.0544, 0.8865], ["Al", 0.1364, 0.6091, 0.7657], ["O", 0.8203, 0.4503, 0.5337], ["O", 0.9159, 0.8904, 0.9834], ["O", 0.0044, 0.674, 0.8866], ["Al", 0.9589, 0.0708, 0.7821], ["O", 0.6223, 0.6035, 0.4645], ["O", 0.122, 0.1076, 0.4636], ["Al", 0.5593, 0.2154, 0.602], ["O", 0.1394, 0.1635, 0.9904], ["Al", 0.2857, 0.1334, 0.6667], ["Al", 0.4037, 0.2832, 0.7297], ["Al", 0.0298, 0.0088, 0.8672], ["Al", 0.6398, 0.2286, 0.8459], ["O", 0.8391, 0.6425, 0.7097], ["O", 0.1031, 0.5007, 0.891], ["O", 0.0893, 0.9445, 0.6154], ["Al", 0.2837, 0.7883, 0.7066], ["O", 0.4065, 0.498, 0.8294], ["O", 0.9382, 0.2824, 0.9735], ["O", 0.319, 0.9403, 0.5653], ["O", 0.6991, 0.1307, 0.882], ["O", 0.7028, 0.146, 0.6205], ["Al", 0.3053, 0.4149, 0.8048], ["O", 0.9584, 0.886, 0.8397], ["Al", 0.8789, 0.2353, 0.716], ["O", 0.9638, 0.1872, 0.7534], ["O", 0.4674, 0.6216, 0.7591], ["Al", 0.0013, 0.5539, 0.853], ["O", 0.1758, 0.0445, 0.8549], ["O", 0.6085, 0.6519, 0.9791], ["Al", 0.8978, 0.9657, 0.9366], ["O", 0.2569, 0.5163, 0.7663], ["O", 0.1895, 0.5153, 0.5098], ["O", 0.9812, 0.6748, 0.5153], ["O", 0.2465, 0.7765, 0.498], ["O", 0.6434, 0.2655, 0.5578], ["Al", 0.3449, 0.8931, 0.5156], ["O", 0.9146, 0.7789, 0.6534], ["O", 0.5936, 0.1298, 0.4789], ["O", 0.837, 0.3375, 0.6033], ["O", 0.94, 0.0974, 0.9082], ["Al", 0.5501, 0.3801, 0.6848], ["O", 0.0562, 0.3042, 0.6116], ["O", 0.6392, 0.4782, 0.5988], ["Al", 0.8953, 0.3454, 0.5045], ["Al", 0.4246, 0.0138, 0.7395], ["O", 0.3729, 0.1431, 0.711], ["O", 0.5519, 0.1582, 0.9562], ["O", 0.9594, 0.905, 0.4712], ["O", 0.5639, 0.1813, 0.8026], ["O", 0.5251, 0.0659, 0.591], ["O", 0.0323, 0.4992, 0.5694], ["O", 0.0388, 0.6189, 0.8064], ["O", 0.7078, 0.9022, 0.8381], ["O", 0.844, 0.5162, 0.852], ["O", 0.3347, 0.0403, 0.4943], ["O", 0.254, 0.2661, 0.6465], ["O", 0.1401, 0.1038, 0.6765], ["O", 0.4041, 0.2303, 0.5855], ["O", 0.9245, 0.2005, 0.6667], ["Al", 0.1259, 0.366, 0.8705], ["Al", 0.7659, 0.5132, 0.7208], ["Al", 0.3658, 0.626, 0.6378], ["O", 0.1767, 0.7477, 0.7439], ["O", 0.2406, 0.3416, 0.8418], ["Al", 0.2215, 0.9874, 0.8065], ["Al", 0.9551, 0.8083, 0.8852], ["O", 0.4108, 0.4207, 0.7075], ["O", 0.8176, 0.7145, 0.8081], ["O", 0.4133, 0.8886, 0.9803], ["O", 0.5279, 0.2997, 0.6439], ["Al", 0.974, 0.2408, 0.9268], ["O", 0.5126, 0.6559, 0.635], ["Al", 0.0735, 0.8579, 0.7514], ["O", 0.7671, 0.8832, 0.7003], ["O", 0.0779, 0.6907, 0.9632], ["O", 0.3515, 0.9114, 0.8908], ["Al", 0.9038, 0.8235, 0.5089]]}, "structure_after_r2scan": {"lattice_angstrom": [[11.771, 0.0, 0.0], [0.0, 11.771, 0.0], [0.0, 0.0, 33.363]], "sites_fractional": [["Al", 0.0188, 0.9987, 0.4425], ["In", 0.2185, 0.2336, 0.4268], ["Al", 0.0095, 0.5193, 0.4363], ["In", 0.2423, 0.7437, 0.4284], ["Al", 0.4728, 0.0303, 0.467], ["In", 0.7157, 0.2133, 0.4372], ["Al", 0.507, 0.513, 0.4519], ["In", 0.7088, 0.7287, 0.4412], ["As", 0.1023, 0.3809, 0.3905], ["As", 0.3917, 0.1219, 0.401], ["As", 0.1156, 0.8827, 0.3911], ["As", 0.3977, 0.6212, 0.3976], ["As", 0.6031, 0.3729, 0.4013], ["As", 0.8849, 0.1181, 0.399], ["As", 0.5969, 0.8842, 0.4019], ["As", 0.8751, 0.6352, 0.398], ["Al", 0.9902, 0.245, 0.3517], ["In", 0.2591, 0.0047, 0.352], ["Al", 0.9954, 0.7494, 0.3525], ["In", 0.255, 0.5031, 0.3526], ["Al", 0.4988, 0.2489, 0.354], ["In", 0.7439, 0.9895, 0.3553], ["Al", 0.5048, 0.7554, 0.3539], ["In", 0.7472, 0.4963, 0.3557], ["As", 0.1142, 0.125, 0.3087], ["As", 0.3858, 0.375, 0.3087], ["As", 0.1142, 0.625, 0.3087], ["As", 0.3858, 0.875, 0.3087], ["As", 0.6142, 0.125, 0.3087], ["As", 0.8858, 0.375, 0.3087], ["As", 0.6142, 0.625, 0.3087], ["As", 0.8858, 0.875, 0.3087], ["Al", 0.0, 0.0, 0.2646], ["In", 0.25, 0.25, 0.2646], ["Al", 0.0, 0.5, 0.2646], ["In", 0.25, 0.75, 0.2646], ["Al", 0.5, 0.0, 0.2646], ["In", 0.75, 0.25, 0.2646], ["Al", 0.5, 0.5, 0.2646], ["In", 0.75, 0.75, 0.2646], ["As", 0.1142, 0.375, 0.2205], ["As", 0.3858, 0.125, 0.2205], ["As", 0.1142, 0.875, 0.2205], ["As", 0.3858, 0.625, 0.2205], ["As", 0.6142, 0.375, 0.2205], ["As", 0.8858, 0.125, 0.2205], ["As", 0.6142, 0.875, 0.2205], ["As", 0.8858, 0.625, 0.2205], ["Al", 0.0, 0.25, 0.1764], ["In", 0.25, 0.0, 0.1764], ["Al", 0.0, 0.75, 0.1764], ["In", 0.25, 0.5, 0.1764], ["Al", 0.5, 0.25, 0.1764], ["In", 0.75, 0.0, 0.1764], ["Al", 0.5, 0.75, 0.1764], ["In", 0.75, 0.5, 0.1764], ["As", 0.1142, 0.125, 0.1323], ["As", 0.3858, 0.375, 0.1323], ["As", 0.1142, 0.625, 0.1323], ["As", 0.3858, 0.875, 0.1323], ["As", 0.6142, 0.125, 0.1323], ["As", 0.8858, 0.375, 0.1323], ["As", 0.6142, 0.625, 0.1323], ["As", 0.8858, 0.875, 0.1323], ["Al", 0.0091, 0.9929, 0.09], ["In", 0.2515, 0.249, 0.0881], ["Al", 0.997, 0.5052, 0.0882], ["In", 0.2536, 0.7451, 0.0869], ["Al", 0.5033, 0.9977, 0.0881], ["In", 0.7414, 0.2572, 0.0872], ["Al", 0.4994, 0.4973, 0.0865], ["In", 0.7512, 0.7492, 0.0891], ["As", 0.1145, 0.381, 0.0464], ["As", 0.3919, 0.125, 0.0447], ["As", 0.124, 0.8746, 0.0424], ["As", 0.386, 0.6182, 0.0404], ["As", 0.5947, 0.365, 0.0362], ["As", 0.8888, 0.1207, 0.0534], ["As", 0.6085, 0.8647, 0.0442], ["As", 0.8909, 0.6344, 0.041], ["Al", 0.017, 0.2275, 0.0109], ["In", 0.2649, 0.9977, 0.9989], ["Al", 0.0021, 0.7705, 0.9944], ["In", 0.2671, 0.4667, 0.9987], ["Al", 0.46, 0.2287, 0.9852], ["In", 0.7734, 0.9767, 0.0133], ["Al", 0.4883, 0.7514, 0.9945], ["In", 0.7104, 0.54, 0.0125], ["O", 0.2758, 0.0802, 0.9374], ["Al", 0.7464, 0.8272, 0.6485], ["O", 0.3862, 0.1331, 0.8623], ["O", 0.3465, 0.7602, 0.6154], ["O", 0.2069, 0.8502, 0.6683], ["O", 0.0148, 0.291, 0.5319], ["Al", 0.9435, 0.9466, 0.5914], ["O", 0.1703, 0.1192, 0.5522], ["O", 0.0275, 0.9072, 0.91], ["O", 0.5731, 0.022, 0.7421], ["Al", 0.3587, 0.5397, 0.7287], ["O", 0.3167, 0.6374, 0.6901], ["O", 0.0067, 0.8972, 0.7076], ["Al", 0.048, 0.1847, 0.569], ["Al", 0.6606, 0.9913, 0.5998], ["Al", 0.958, 0.4026, 0.6114], ["O", 0.1126, 0.2598, 0.9138], ["Al", 0.3135, 0.3365, 0.6083], ["Al", 0.2158, 0.2122, 0.9511], ["Al", 0.6139, 0.1666, 0.7538], ["O", 0.6612, 0.6967, 0.8894], ["O", 0.6339, 0.4883, 0.6898], ["Al", 0.6372, 0.066, 0.9279], ["Al", 0.1231, 0.6212, 0.9179], ["O", 0.9508, 0.434, 0.4727], ["Al", 0.6254, 0.8653, 0.5235], ["Al", 0.7207, 0.3805, 0.5726], ["O", 0.5603, 0.3281, 0.8679], ["Al", 0.9066, 0.5683, 0.5439], ["Al", 0.8957, 0.6286, 0.7703], ["O", 0.417, 0.4524, 0.486], ["Al", 0.9727, 0.4557, 0.6983], ["O", 0.4274, 0.7209, 0.8407], ["Al", 0.7364, 0.5805, 0.8249], ["Al", 0.8269, 0.8552, 0.8095], ["Al", 0.835, 0.1526, 0.8663], ["O", 0.0862, 0.9847, 0.7772], ["Al", 0.2142, 0.1255, 0.5027], ["O", 0.8401, 0.3867, 0.7132], ["O", 0.7621, 0.0297, 0.9539], ["Al", 0.1106, 0.4089, 0.5439], ["O", 0.9392, 0.7759, 0.7605], ["Al", 0.2509, 0.8845, 0.6157], ["Al", 0.3007, 0.4, 0.5094], ["O", 0.2435, 0.6864, 0.8889], ["O", 0.003, 0.3858, 0.836], ["O", 0.942, 0.0972, 0.8336], ["O", 0.7437, 0.1453, 0.7283], ["Al", 0.0893, 0.9451, 0.6684], ["Al", 0.8864, 0.7866, 0.7086], ["O", 0.7484, 0.8018, 0.4997], ["O", 0.2461, 0.3645, 0.5598], ["O", 0.8043, 0.9289, 0.6139], ["Al", 0.8382, 0.1772, 0.6218], ["Al", 0.5757, 0.6411, 0.9246], ["Al", 0.6301, 0.5645, 0.6404], ["O", 0.5812, 0.925, 0.9137], ["O", 0.3313, 0.2997, 0.9698], ["O", 0.7895, 0.2258, 0.4978], ["Al", 0.4432, 0.8769, 0.9272], ["O", 0.2558, 0.2674, 0.4882], ["O", 0.357, 0.283, 0.7804], ["O", 0.8756, 0.285, 0.8901], ["O", 0.821, 0.8502, 0.9062], ["Al", 0.4011, 0.1662, 0.8133], ["O", 0.7254, 0.6743, 0.6459], ["O", 0.5473, 0.2749, 0.7284], ["O", 0.5933, 0.5504, 0.8296], ["O", 0.7795, 0.5111, 0.7781], ["Al", 0.6848, 0.8415, 0.8829], ["Al", 0.7284, 0.9906, 0.733], ["O", 0.8312, 0.9724, 0.7723], ["O", 0.3418, 0.0464, 0.7863], ["Al", 0.6754, 0.1457, 0.5228], ["O", 0.1167, 0.6218, 0.4472], ["O", 0.4813, 0.532, 0.9065], ["O", 0.9333, 0.5088, 0.6489], ["Al", 0.3043, 0.7872, 0.855], ["O", 0.3146, 0.02, 0.6318], ["Al", 0.869, 0.6415, 0.6321], ["O", 0.7678, 0.2542, 0.8271], ["O", 0.4924, 0.8983, 0.4949], ["Al", 0.8597, 0.363, 0.8451], ["O", 0.3678, 0.8762, 0.7258], ["Al", 0.3719, 0.0671, 0.5854], ["O", 0.3327, 0.4789, 0.6229], ["Al", 0.0836, 0.2335, 0.6617], ["O", 0.9527, 0.8826, 0.5473], ["O", 0.5543, 0.7932, 0.5607], ["Al", 0.4664, 0.615, 0.8086], ["Al", 0.1337, 0.6505, 0.4986], ["O", 0.6821, 0.0027, 0.5434], ["Al", 0.3529, 0.6132, 0.9143], ["O", 0.4474, 0.7238, 0.9345], ["O", 0.2535, 0.5476, 0.9447], ["O", 0.9337, 0.1026, 0.588], ["O", 0.6055, 0.8741, 0.6325], ["Al", 0.5067, 0.778, 0.6087], ["Al", 0.5099, 0.4586, 0.861], ["O", 0.2251, 0.8413, 0.8168], ["O", 0.0671, 0.35, 0.6914], ["O", 0.0112, 0.5583, 0.7326], ["O", 0.8544, 0.6455, 0.5818], ["Al", 0.2924, 0.0463, 0.8866], ["Al", 0.1227, 0.5976, 0.764], ["O", 0.8135, 0.4426, 0.5353], ["O", 0.9109, 0.8848, 0.9831], ["O", 0.0007, 0.667, 0.8843], ["Al", 0.953, 0.0688, 0.7813], ["O", 0.6171, 0.5983, 0.4635], ["O", 0.1184, 0.0976, 0.4623], ["Al", 0.5546, 0.2024, 0.6033], ["O", 0.1342, 0.1567, 0.9905], ["Al", 0.2783, 0.1201, 0.6677], ["Al", 0.3945, 0.2716, 0.7302], ["Al", 0.0217, 0.0024, 0.8669], ["Al", 0.6299, 0.2198, 0.8463], ["O", 0.8164, 0.6441, 0.721], ["O", 0.0955, 0.4914, 0.8908], ["O", 0.0815, 0.9295, 0.6158], ["Al", 0.2755, 0.777, 0.7075], ["O", 0.3931, 0.4893, 0.8291], ["O", 0.9316, 0.2738, 0.9732], ["O", 0.3155, 0.9306, 0.5652], ["O", 0.6908, 0.1214, 0.8814], ["O", 0.6978, 0.1295, 0.6206], ["Al", 0.2927, 0.405, 0.8046], ["O", 0.9542, 0.8789, 0.8389], ["Al", 0.8697, 0.2331, 0.7159], ["O", 0.9588, 0.1853, 0.7522], ["O", 0.4575, 0.6054, 0.7578], ["Al", 0.9923, 0.5431, 0.8531], ["O", 0.1677, 0.0389, 0.8549], ["O", 0.6055, 0.6511, 0.9767], ["Al", 0.8905, 0.9558, 0.9361], ["O", 0.2434, 0.5038, 0.765], ["O", 0.1803, 0.5077, 0.5115], ["O", 0.9827, 0.6684, 0.5119], ["O", 0.2451, 0.7682, 0.4973], ["O", 0.6367, 0.2556, 0.5588], ["Al", 0.3428, 0.8842, 0.5154], ["O", 0.9074, 0.7662, 0.6566], ["O", 0.5901, 0.1217, 0.4787], ["O", 0.8343, 0.3202, 0.6024], ["O", 0.9312, 0.0881, 0.9073], ["Al", 0.5419, 0.3696, 0.6862], ["O", 0.0558, 0.2848, 0.6107], ["O", 0.6526, 0.4726, 0.6026], ["Al", 0.8888, 0.3393, 0.5053], ["Al", 0.4182, 0.0024, 0.7408], ["O", 0.3661, 0.1309, 0.7114], ["O", 0.5435, 0.1492, 0.9546], ["O", 0.9503, 0.89, 0.4652], ["O", 0.5541, 0.1731, 0.8029], ["O", 0.5199, 0.0544, 0.5913], ["O", 0.0133, 0.4868, 0.5715], ["O", 0.0253, 0.6015, 0.8047], ["O", 0.707, 0.8957, 0.836], ["O", 0.8348, 0.5078, 0.8556], ["O", 0.3318, 0.0294, 0.4929], ["O", 0.247, 0.2545, 0.6486], ["O", 0.1315, 0.0907, 0.6767], ["O", 0.3971, 0.219, 0.5876], ["O", 0.9158, 0.1904, 0.6669], ["Al", 0.1157, 0.356, 0.8707], ["Al", 0.7499, 0.5086, 0.7256], ["Al", 0.3595, 0.6154, 0.6378], ["O", 0.1672, 0.7372, 0.7443], ["O", 0.2288, 0.3302, 0.8413], ["Al", 0.2127, 0.9823, 0.8068], ["Al", 0.95, 0.8007, 0.8843], ["O", 0.3993, 0.4074, 0.7068], ["O", 0.8063, 0.7035, 0.8098], ["O", 0.4117, 0.8833, 0.979], ["O", 0.5308, 0.2903, 0.6445], ["Al", 0.9648, 0.2308, 0.9267], ["O", 0.5068, 0.6436, 0.6349], ["Al", 0.0666, 0.8498, 0.7539], ["O", 0.7614, 0.879, 0.7005], ["O", 0.0693, 0.686, 0.9611], ["O", 0.3434, 0.9031, 0.8895], ["Al", 0.903, 0.816, 0.5066]]}, "definitions": "The barrier for holes is the channel's valence edge less the insulator's, and that for electrons is the insulator's conduction edge less the channel's. By our own rule, the glass's valence edge passes over one filled level for every 20 anions, which in oxides usually puts it 0.2 to 0.7 eV under the highest, and with nitrogen can put it further. Its conduction edge passes over up to as many empty levels that are spread over fewer than ten atoms.", "run_times": ["r²SCAN and HSE06 on the channel's crystal in our DFT code (8 atoms): 322 s on 16 vCPUs (Intel Xeon).", "melt, quench and vibrations of the glass with PET-MAD, 6 runs (125 atoms): 1,840 to 2,189 s each on 4 vCPUs (Intel Xeon).", "r²SCAN relaxation of the glass in our DFT code, 6 runs (125 atoms): 111 to 282 s each on 16 vCPUs (AMD EPYC, Intel Xeon).", "levels of the glass in our DFT code, once with HSE06 and twice with dielectric-dependent PBE0, 6 runs (125 atoms): 141 to 354 s each on 16 vCPUs (AMD EPYC, Intel Xeon).", "melt and quench of the insulator on the channel with PET-MAD, 10 runs (270 atoms): 709 to 1,705 s each on 16 vCPUs (AMD EPYC, Intel Xeon).", "r²SCAN relaxation of the stack in our DFT code, 10 runs (270 atoms): 122 to 547 s each on 16 vCPUs (AMD EPYC, Intel Xeon)."]}